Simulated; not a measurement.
{"formula": "Sr3(PO4)2", "space_group": "R-3m", "property": "Raman spectrum", "method": {"name": "harmonic modes at Γ, from force constants, Born charges and Raman tensors by perturbation theory in r²SCAN, with Placzek's formula for a powder's areas at 532 nm and 300 K, off resonance", "program": "The DFT code, with our own scripts for the modes, their symmetries and their areas", "known_error": "In our tests on 40 insulators, half of 110 measured Raman lines were met within 1.4%, and nine in ten within 7%; the line of largest area was the one that is measured strongest in 8 of 10 crystals (whose spectra we took from memory), and no efficiency was set against a measured one."}, "notes": ["Strongest means of largest area. Widths aren't calculated, and a narrow line may stand taller.", "Only a few kinds of bond are examined in naming a mode's motion, so it may also stretch others.", "The remaining notes are on the crystal's structure and ground state.", "The gap in r²SCAN is typically 20 to 30% too narrow, by our tests."], "values": {"lines_allowed_by_symmetry": 11, "strongest_line_cm-1": 952, "strongest_line_percent_of_area": 46, "strongest_line_efficiency_1e-9_per_cm_per_sr": 58, "total_efficiency_1e-9_per_cm_per_sr": 130, "lines": [{"frequency_cm-1": 140, "symmetry": "Eg", "area_percent_of_strongest": 12, "kinetic_energy_and_motion": "Sr 96%"}, {"frequency_cm-1": 145, "symmetry": "A1g", "area_percent_of_strongest": 4, "kinetic_energy_and_motion": "Sr 95%"}, {"frequency_cm-1": 168, "symmetry": "Eg", "area_percent_of_strongest": 11, "kinetic_energy_and_motion": "O 69%, P 28%; shifts PO₄ groups"}, {"frequency_cm-1": 218, "symmetry": "Eg", "area_percent_of_strongest": 2, "kinetic_energy_and_motion": "O 98%; turns PO₄ groups"}, {"frequency_cm-1": 242, "symmetry": "A1g", "area_percent_of_strongest": 4, "kinetic_energy_and_motion": "O 59%, P 36%; shifts PO₄ groups"}, {"frequency_cm-1": 409, "symmetry": "Eg", "area_percent_of_strongest": 44, "kinetic_energy_and_motion": "O 100%; bends PO₄ groups"}, {"frequency_cm-1": 563, "symmetry": "Eg", "area_percent_of_strongest": 10, "kinetic_energy_and_motion": "O 75%, P 25%; bends PO₄ groups"}, {"frequency_cm-1": 617, "symmetry": "A1g", "area_percent_of_strongest": 3, "kinetic_energy_and_motion": "O 83%, P 16%; bends PO₄ groups"}, {"frequency_cm-1": 952, "symmetry": "A1g", "area_percent_of_strongest": 100, "kinetic_energy_and_motion": "O 100%; stretches P–O symmetrically"}, {"frequency_cm-1": 997, "symmetry": "Eg", "area_percent_of_strongest": 12, "kinetic_energy_and_motion": "O 56%, P 44%; stretches P–O antisymmetrically"}, {"frequency_cm-1": 1070, "symmetry": "A1g", "area_percent_of_strongest": 17, "kinetic_energy_and_motion": "O 55%, P 45%; stretches P–O antisymmetrically"}], "optical_modes_by_where_symmetry_allows_them": {"Raman": "5A1g + 6Eg", "infrared": "5A2u + 6Eu", "neither Raman nor infrared": "A1u + A2g"}, "mean_electronic_permittivity": 2.96}, "structure": {"cell": {"a": 5.391, "c": 19.821}, "sites": [["Sr", "3a", 0, 0, 0], ["Sr", "6c", 0, 0, 0.2066], ["P", "6c", 0, 0, 0.4067], ["O", "6c", 0, 0, 0.3294], ["O", "18h", 0.156, 0.844, 0.5668]], "relaxed_in": "r²SCAN", "starting_structure": "a measured one from the Crystallography Open Database"}, "measured": ["The measured highest Raman-active phonon that isn't an LO mode is 1071 cm⁻¹, at room temperature, by Raman spectroscopy, on a powder (Zhai et al., Solid State Communications, 2011).", "A measured frequency includes anharmonicity, which a harmonic one leaves out, and a mode that the measurement doesn't see can lie higher."], "ground_state": {"method": "r²SCAN", "program": "dft", "energy_above_hull_meV_per_atom": 0, "magnetic_order": "none"}, "notes_on_the_results": {"notes": ["In the vibration at 952 cm⁻¹, with the largest move of an atom taken as 0.1 Å, the first-order changes of length include +0.09 to +0.10 Å for P–O (1.53 to 1.55 Å long) and −0.10 to −0.01 Å for Sr–O (2.44 to 2.75 Å long, and changing most at 2.44).", "For the three strongest lines, the sites with at least 15% of the kinetic energy are: O2 (77%) and O1 (23%) in the A1g line at 952 cm⁻¹; O2 (80%) and O1 (20%) in the Eg line at 409 cm⁻¹; P (45%) and O1 (44%) in the A1g line at 1070 cm⁻¹. An element's sites are numbered in the structure's order.", "A separate calculation of its harmonic spectrum, by frozen waves, found no imaginary mode at its own wavevectors."]}, "run_times": {"this_property": ["r²SCAN DFPT Γ-point phonons, permittivity and Born charges with their ground state (13 atoms, 108 k-points, further k-points of its own for the field's response): 18 s on 16 vCPUs (AMD EPYC).", "r²SCAN DFPT Raman tensors and χ⁽²⁾ with their ground state (13 atoms, 3×3×3 k-mesh, 4×4×4 k-mesh for the density and further k-points of its own for the field's response): 20 s on 16 vCPUs (AMD EPYC).", "Together these used 10 vCPU-minutes."]}}